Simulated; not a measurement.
{"formula": "TaNiAu", "space_group": "Imm2", "property": "relaxed structure and formation energy", "method": {"name": "r²SCAN", "program": "our DFT code", "known_error": "On alloys and other crystals with few anions or none in our tests, it missed measured formation enthalpies by 0.05 eV per atom and volumes by 1.5% on average. Its competing phases and elements may have used any of our builds. Put on one zero, their energies agreed within 0.13 meV per atom in nine of ten, but about one magnetic run in fifty ended in another state."}, "notes": ["The values with spin–orbit coupling rest on a further run, with no atom moved. All the others leave it out. In our tests on six compounds, our DFT code and VASP differed by 0.01 eV per atom on average in the coupling's effect on the formation energy.", "The hull is built from a list of measured and predicted phases of these elements, in the same method. Most of those were relaxed by a learned potential and then loosely by DFT, which in a few left the potential's cell as it was.", "In our tests the cohesive energies of 22 transition metals missed by 0.4 eV per atom on average, and a compound carries its elements' errors in proportion.", "The states at the Fermi level are averaged over about 0.1 eV.", "The formation energy is relative to bcc Ta, ferromagnetic fcc Ni and fcc Au.", "Our list of phases has no other structure of this formula, so none was compared."], "values": {"formation_energy_eV_per_atom": -0.16, "energy_above_hull_meV_per_atom": 56, "cohesive_energy_eV_per_atom": 5.5, "band_gap_eV": 0.0, "states_at_fermi_level_per_eV_per_atom": 0.52, "unenhanced_sommerfeld_coefficient_mJ_per_K2_per_mol_of_atoms": 1.24, "density_g_per_cm3": 16.08, "volume_Å3_per_atom": 15.03, "magnetic_order": "none", "formation_energy_with_spin_orbit_eV_per_atom": -0.189, "band_gap_with_spin_orbit_eV": 0.0, "states_at_fermi_level_with_spin_orbit_per_eV_per_atom": 0.54, "dimensions_of_bonding": 3, "is_polar": true, "nearest_neighbours_Å": {"Ta–Ni": 2.67, "Ta–Au": 2.68}, "neighbours": {"Ta": "5 Ni (4 at 2.67 and 1 at 2.91 Å), 5 Au (1 at 2.68 and 4 at 2.79 Å) and 2 Ta at 2.98 Å [cuboctahedron]", "Ni": "5 Ta (4 at 2.67 and 1 at 2.91 Å), 5 Au (4 at 2.73 and 1 at 2.80 Å) and 2 Ni at 2.98 Å [cuboctahedron]", "Au": "5 Ta (1 at 2.68 and 4 at 2.79 Å), 5 Ni (4 at 2.73 and 1 at 2.80 Å) and 2 Au at 2.98 Å [cuboctahedron]"}, "lowest_mixture_of_other_formulas": [{"formula": "TaNi3", "space_group": "I4/mmm", "share_of_atoms": 0.444, "formation_energy_eV_per_atom": -0.341, "structure_is_from": "the Materials Project"}, {"formula": "TaAu4", "space_group": "I4/mmm", "share_of_atoms": 0.278, "formation_energy_eV_per_atom": -0.062, "structure_is_from": "Alexandria"}, {"formula": "Ta3Au2", "space_group": "I4/mmm", "share_of_atoms": 0.278, "formation_energy_eV_per_atom": -0.172, "structure_is_by_analogy": true}], "energy_above_that_mixture_meV_per_atom": 56}, "structure": {"cell": {"a": 2.976, "b": 3.611, "c": 8.391}, "sites": [["Ta", "2a", 0, 0, 0], ["Ni", "2a", 0, 0, 0.3466], ["Au", "2a", 0, 0, 0.6801]], "relaxed_in": "r²SCAN", "before_relaxation": {"source": "a calculated one from the Alexandria database", "space_group": "Imm2", "cell": {"a": 2.995, "b": 3.656, "c": 8.476}, "sites": [["Ta", "2a", 0, 0, 0], ["Ni", "2a", 0, 0, 0.3476], ["Au", "2a", 0, 0, 0.6798]]}}, "notes_on_the_results": {"notes": ["DFT reaches this structure both by itself and after a learned potential has taken the relaxation's first steps. No distortion of lower symmetry was looked for, except any that an order of spins or orbitals brings, so the crystal may be unstable against one.", "Weak moments appear on a coarse mesh of k-points, but not on the finest."]}, "run_times": {"relaxation_and_ground_state": ["The learned potential PET-OMat, first guess at the structure, which DFT may not use (3 atoms): 10 s on 4 vCPUs (AMD EPYC).", "Our DFT code, r²SCAN single point, 21 runs: from 4 s (3 atoms, 800 k-points, light settings) to 81 s (6 atoms, 480 k-points, spin-polarised, light settings) on 4 vCPUs, summing to 7.2 min.", "Our DFT code, r²SCAN relaxation, 3 runs (3 atoms): from 6 s (320 k-points, 5 steps) to 27 s (864 k-points, spin-polarised, 7 steps) on 4 vCPUs (AMD EPYC), summing to 43 s.", "Our DFT code, r²SCAN relaxation, 4 runs (3 atoms, 4,608 k-points): from 12 s (7 steps) to 2.0 min (spin-polarised, 11 steps) on 16 vCPUs, summing to 3.5 min.", "Our DFT code, r²SCAN single point with band energies (3 atoms, 1,125 k-points, bands at 711 k-points): 10 s on 4 vCPUs (AMD EPYC).", "Our DFT code, r²SCAN single point with density of states (3 atoms, 3,087 k-points): 14 s on 4 vCPUs (AMD EPYC).", "Our DFT code, r²SCAN+SOC single point with density of states (3 atoms, 3,087 k-points): 15 s on 16 vCPUs (AMD EPYC).", "Together these used 94 vCPU-minutes."]}}